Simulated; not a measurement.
{"formula": "YMgPd6", "space_group": "P4/mmm", "property": "relaxed structure and formation energy", "method": {"name": "r²SCAN", "program": "dft", "known_error": "On alloys and other crystals with few anions or none in our tests, it missed measured formation enthalpies by 0.05 eV per atom and volumes by 1.5% on average. Its competing phases and elements may have used any of our builds. Put on one zero, their energies agreed within 0.13 meV per atom in nine of ten, but about one magnetic run in fifty ended in another state."}, "notes": ["A learned potential took the relaxation's first steps, and DFT finished it. No distortion of lower symmetry was looked for, except any that an order of spins or orbitals brings, so the crystal may be unstable against one.", "The hull is built from a list of measured and predicted phases of these elements, in the same method. Most of those were relaxed by a learned potential and then loosely by DFT, which in a few left the potential's cell as it was.", "In our tests the cohesive energies of 22 transition metals missed by 0.4 eV per atom on average, and a compound carries its elements' errors in proportion.", "The states at the Fermi level are averaged over about 0.1 eV.", "A label such as Pd1 counts that element's sites, in the structure's order.", "The formation energy is relative to hcp Y (ferromagnetic in r²SCAN, unlike the real metal; the moments lower that metal by about 40 meV per Y atom), hcp Mg and fcc Pd (ferromagnetic in r²SCAN, unlike the real metal; the moments lower that metal by about 10 meV per Pd atom).", "Our list of phases has no other structure of this formula, so none was compared."], "values": {"formation_energy_eV_per_atom": -0.661, "energy_above_hull_meV_per_atom": 16, "cohesive_energy_eV_per_atom": 4.47, "band_gap_eV": 0.0, "states_at_fermi_level_per_eV_per_atom": 0.85, "unenhanced_sommerfeld_coefficient_mJ_per_K2_per_mol_of_atoms": 2.01, "density_g_per_cm3": 9.62, "volume_Å3_per_atom": 16.22, "magnetic_order": "none", "dimensions_of_bonding": 3, "is_polar": false, "nearest_neighbours_Å": {"Mg–Pd": 2.77, "Pd–Pd": 2.77, "Y–Pd": 2.86}, "neighbours": {"Y": "12 Pd (4 at 2.86 and 8 at 2.90 Å) [cuboctahedron]", "Mg": "12 Pd (8 at 2.77 and 4 at 2.86 Å) [cuboctahedron]", "Pd1": "4 Y at 2.86 Å and 8 Pd at 2.90 Å [cuboctahedron]", "Pd2": "8 Pd at 2.77 Å and 4 Mg at 2.86 Å [cuboctahedron]", "Pd3": "2 Mg at 2.77 Å, 8 Pd (2 at 2.77, 4 at 2.86 and 2 at 2.90 Å) and 2 Y at 2.90 Å [cuboctahedron]"}, "shortest_distances_of_other_pairs_Å": {"Y–Mg": 3.97}, "lowest_mixture_of_other_formulas": [{"formula": "MgPd3", "space_group": "I4/mmm", "share_of_atoms": 0.5, "formation_energy_eV_per_atom": -0.471, "structure_is_from": "the Materials Project"}, {"formula": "YPd3", "space_group": "Pm-3m", "share_of_atoms": 0.5, "formation_energy_eV_per_atom": -0.883, "structure_is_from": "the Materials Project"}], "energy_above_that_mixture_meV_per_atom": 16}, "structure": {"cell": {"a": 4.044, "c": 7.936}, "sites": [["Y", "1a", 0, 0, 0], ["Mg", "1b", 0, 0, 0.5], ["Pd", "1c", 0.5, 0.5, 0], ["Pd", "1d", 0.5, 0.5, 0.5], ["Pd", "4i", 0, 0.5, 0.2615]], "relaxed_in": "r²SCAN", "before_relaxation": {"source": "a calculated one from the Alexandria database", "space_group": "P4/mmm", "cell": {"a": 4.073, "c": 8.043}, "sites": [["Y", "1a", 0, 0, 0], ["Mg", "1b", 0, 0, 0.5], ["Pd", "1c", 0.5, 0.5, 0], ["Pd", "1d", 0.5, 0.5, 0.5], ["Pd", "4i", 0, 0.5, 0.261]]}}, "notes_on_the_results": {"notes": ["The relaxed crystal is itself among the listed phases, one from Alexandria.", "No lower state came from starting with parallel or opposed spins."]}, "run_times": {"relaxation_and_ground_state": ["The learned potential PET-MAD, first guess at the structure, which DFT may not use (8 atoms): 13 s on 4 vCPUs (AMD EPYC).", "r²SCAN single point, 16 runs: from 8 s (8 atoms, 288 k-points, light settings) to 37 s (16 atoms, 144 k-points, spin-polarised, light settings) on 4 vCPUs (AMD EPYC), summing to 4.0 min.", "r²SCAN single point (16 atoms, 144 k-points, spin-polarised, light settings): 16 s on 16 vCPUs (AMD EPYC).", "r²SCAN relaxation (8 atoms, 294 k-points, 4 steps): 15 s on 4 vCPUs (AMD EPYC).", "r²SCAN single point with band energies (8 atoms, 384 k-points, bands at 160 k-points): 16 s on 4 vCPUs (AMD EPYC).", "Together these used 23 vCPU-minutes."]}}